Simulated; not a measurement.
{"formula": "K4CaSi3O9", "space_group": "Ama2", "property": "spin–orbit splittings at the band edges", "method": {"name": "r²SCAN with spin–orbit coupling", "program": "dft", "known_error": "In our tests on 11 semiconductors with no atom heavier than tellurium, r²SCAN's split-off energies were typically 5% under the measured ones (in Carrier and Wei, arXiv:cond-mat/0403409), while its gaps are usually too narrow, and its spin splittings have had only one test against measurement (Sakano et al., arXiv:1205.3005)."}, "notes": ["The bands, and so the gap, were made self-consistent with spin–orbit coupling, with no atom moved.", "Coordinates of k are in the reciprocal axes of the conventional cell.", "The remaining notes are on the crystal's structure and ground state.", "The gap in r²SCAN is typically 20 to 30% too narrow, by our tests."], "values": {"r²SCAN_gap_without_the_coupling_eV": 4.93, "r²SCAN_gap_with_the_coupling_eV": 4.93, "valence_top_at": "near k = (0, 0.5, 0)", "conduction_bottom_at": "Γ", "valence_spin_splitting_meV": 1, "conduction_spin_splitting_meV": 0, "conduction_spin_splitting_coefficient_α_eV_Å": "under 0.05"}, "structure": {"cell": {"a": 10.87, "b": 7.789, "c": 11.782}, "sites": [["K", "4a", 0, 0, 0], ["K", "4a", 0, 0, 0.4275], ["K", "4b", 0.25, 0.0527, 0.643], ["K", "4b", 0.25, 0.2162, 0.9362], ["Ca", "4b", 0.25, 0.4835, 0.6979], ["Si", "4b", 0.25, 0.2776, 0.3981], ["Si", "8c", 0.0324, 0.3052, 0.2213], ["O", "4a", 0, 0, 0.6681], ["O", "4b", 0.25, 0.0714, 0.395], ["O", "4b", 0.25, 0.3654, 0.5208], ["O", "8c", 0.092, 0.2845, 0.7641], ["O", "8c", 0.1125, 0.2056, 0.1289], ["O", "8c", 0.1258, 0.3517, 0.3308]], "relaxed_in": "r²SCAN", "starting_structure": "a guess, made by putting other elements into another crystal's structure, and relaxing or resizing it with learned potentials"}, "ground_state": {"method": "r²SCAN", "program": "dft", "energy_above_hull_meV_per_atom": 0, "magnetic_order": "none"}, "notes_on_the_results": {"notes": ["Without the coupling, neither edge is a threefold level that lies clear of the other bands, so no split-off energy is given.", "Spins at the valence edge: the band's two branches lie within 1 meV of each other. The edge is a valley away from the k-points at which time reversal makes them meet, so it has no linear coefficient.", "Spins at the conduction edge: the band's two branches lie within 1 meV of each other. Near Γ they have no splitting that is linear in k, or one with a coefficient under 0.05 eV Å."]}, "run_times": {"this_property": ["r²SCAN+SOC single point with band energies (34 atoms, 24 k-points, with a search for the band edges over many further k-points): 4.2 min on 16 vCPUs (Intel Xeon)."]}}